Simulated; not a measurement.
{"formula": "Sc6Ag2Al", "space_group": "Immm", "property": "Bader charges", "method": {"name": "r²SCAN, with Bader's analysis of the density", "program": "our DFT code", "known_error": "In our tests on over 100 crystals, our DFT code's and VASP's mean charges of an element differed by 0.01 e in the median, and by about 0.3 e at most, in perchlorates, where our DFT code's match a calculation with all the electrons."}, "notes": ["Sites are numbered by element in the order of the structure's list, and are given only where an element's atoms differ by 0.05 e or more.", "A Bader charge is not an oxidation state: in a salt it's usually smaller, and in an alloy it also counts how the atoms share the space.", "Our own script averages the atoms' charges, and gives any maximum of the density on a bond between two like atoms of a non-metal or metalloid to those atoms.", "Electrons between the atoms, as in an electride, count as an atom's unless the density has a maximum there."], "caution": "The crystal's structure or ground state is in some doubt; see the notes after the results.", "values": {"mean_charges_e": {"Sc": 1.1, "Ag": -2.06, "Al": -2.47}, "charges_of_unlike_sites_e": {"Sc1": 1.13, "Sc2": 1.25, "Sc3": 0.92, "Ag1": -1.97, "Ag2": -2.15, "Al1": -2.1, "Al2": -2.84}, "mean_basin_volumes_Å3": {"Sc": 16.4, "Ag": 31.2, "Al": 38.4}}, "structure": {"cell": {"a": 8.988, "b": 9.391, "c": 9.424}, "sites": [["Sc", "8l", 0, 0.1751, 0.2288], ["Sc", "8m", 0.3202, 0, 0.2711], ["Sc", "8n", 0.3006, 0.2479, 0], ["Ag", "4e", 0.1501, 0, 0], ["Ag", "4g", 0, 0.3593, 0], ["Al", "2b", 0, 0.5, 0.5], ["Al", "2c", 0.5, 0.5, 0]], "relaxed_in": "r²SCAN", "starting_structure": "a calculated one from the Alexandria database"}, "ground_state": {"method": "r²SCAN", "program": "our DFT code", "energy_above_hull_meV_per_atom": 73, "magnetic_order": "ferromagnetic", "kind_of_order_is_decided_in_this_method": false}, "notes_on_the_results": {"notes": ["The remaining notes are on the crystal's structure and ground state.", "The magnetic order is undecided, since the lowest states are too close to rank with confidence. DFT often gives a metal weak moments that the real one lacks, so this one's may not be real."]}, "run_times": {"this_property": ["Our DFT code, r²SCAN single point with Bader charges (18 atoms, 6×6×6 k-mesh, spin-polarised): 63 s on 16 vCPUs (AMD EPYC)."]}}